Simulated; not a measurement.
{"material": "amorphous Fe₇₃B₂₂W₅", "nominal_atomic_percent": {"B": 22.0, "Fe": 73.0, "W": 5.0}, "how_its_cells_were_made": "The learned potential PET-OMat-S 1.0 cooled 4 melts of about 100 atoms (starting temperature 2400 to 2700 K) at 67 to 74 K/ps, with its pressure corrected to DFT's, to 45% of their starting temperature, and then to 300 K in a few ps. VASP, in r²SCAN at one k-point, with collinear spin from a ferromagnetic start, then relaxed each glass's atoms and volume at 0 K. So fast a quench leaves more disorder than a real glass has, and the composition may really crystallise or unmix.", "cell": "Number 2 of 4. One cell's values scatter about the glass's.", "atoms_in_the_cell": {"B": 22, "Fe": 73, "W": 5}, "structure": {"method": "A learned potential's quench, relaxed in r²SCAN by VASP.", "cubic_cell_side_angstrom": 10.198, "positions_angstrom": {"B": [[3.18, 8.24, 3.6], [7.89, 6.54, 1.47], [7.77, 3.65, 3.92], [4.23, 9.49, 7.51], [2.99, 5.12, 3.91], [1.34, 2.67, 4.97], [4.63, 2.26, 9.14], [1.79, 10.19, 1.68], [8.85, 5.09, 0.68], [5.04, 2.28, 4.86], [2.38, 9.13, 0.26], [7.87, 8.41, 6.45], [5.8, 3.61, 1.49], [6.25, 9.62, 0.42], [7.94, 1.43, 8.93], [4.72, 5.51, 4.39], [3.84, 5.72, 8.8], [8.66, 10.07, 9.22], [1.57, 1.16, 8.51], [6.68, 4.67, 6.89], [10.03, 7.64, 3.35], [2.66, 9.9, 3.43]], "Fe": [[7.07, 8.7, 8.82], [3.31, 9.25, 5.6], [5.99, 7.56, 1.14], [1.24, 7.82, 6.6], [5.63, 6.84, 9.01], [7.92, 7.76, 3.13], [1.37, 2.83, 9.9], [6.74, 9.75, 2.41], [8.5, 6.8, 9.6], [4.65, 5.29, 0.64], [9.3, 7.14, 5.35], [3.24, 3.71, 8.54], [3.49, 7.5, 7.68], [9.9, 9.52, 2.38], [8.04, 0.99, 0.82], [8.13, 3.4, 1.87], [5.34, 0.46, 6.14], [3.53, 1.19, 7.67], [6.56, 2.72, 9.9], [5.26, 1.22, 1.02], [1.75, 2.57, 6.93], [5.29, 7.87, 3.79], [1.23, 6.04, 3.35], [8.02, 4.74, 8.59], [9.09, 2.96, 9.92], [6.8, 6.5, 5.18], [9.82, 1.08, 7.95], [6.08, 4.04, 5.07], [1.31, 0.27, 6.4], [7.2, 1.78, 5.23], [0.95, 0.91, 3.84], [5.89, 0.67, 8.68], [3.04, 1.48, 2.38], [3.43, 7.3, 0.05], [7.55, 6.64, 7.37], [0.25, 4.26, 1.63], [1.27, 8.58, 4.35], [5.71, 8.3, 6.78], [1.7, 8.04, 1.92], [9.97, 6.76, 1.43], [8.55, 1.18, 3.29], [6.92, 9.33, 4.78], [3.11, 1.46, 4.91], [5.28, 2.78, 7.01], [4.83, 5.69, 6.75], [8.38, 8.76, 0.64], [5.54, 4.4, 8.66], [6.35, 2.25, 3.01], [3.75, 3.18, 0.68], [9.5, 8.67, 7.9], [4.03, 9.22, 1.8], [1.97, 3.5, 3.13], [2.96, 0.94, 10.13], [8.47, 4.55, 5.73], [6.91, 5.08, 0.43], [2.07, 5.52, 7.52], [7.64, 2.77, 7.44], [3.11, 6.76, 5.24], [2.2, 5.39, 0.77], [4.36, 3.58, 3.08], [7.68, 0.25, 7.1], [3.75, 6.5, 2.55], [4.9, 0.41, 3.74], [0.84, 4.78, 5.42], [9.87, 6.16, 7.45], [0.31, 1.77, 1.62], [0.43, 10.12, 10.12], [2.25, 9.4, 8.32], [4.52, 9.2, 9.54], [9.87, 3.28, 3.75], [8.96, 5.56, 3.42], [9.61, 2.08, 5.75], [0.23, 5.13, 9.59]], "W": [[1.01, 7.49, 9.43], [6.38, 5.4, 2.84], [10.11, 3.69, 7.66], [9.37, 9.72, 5.3], [3.43, 3.91, 5.62]]}}, "density": {"method": "The volume that VASP's r²SCAN gave after the learned potential's quench.", "known_error": "Against 31 measured amorphous metals it was 3% high on average, and its root-mean-square error in a change was 9%.", "g_per_cm3": 8.19}}